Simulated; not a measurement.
{"formula": "TaV4Mo5", "space_group": "P4/mmm", "property": "electric field gradients and quadrupole couplings", "method": {"name": "r²SCAN", "program": "dft", "known_error": "In our tests on 74 crystals, 83 quadrupole couplings of various elements lay typically 10% from the measured ones, and within 25% four times in five, though small ones can be far off."}, "notes": ["The gradients are for atoms at rest. Vzz is the tensor's principal value of largest size. A coupling is the size of eQVzz/h, for the isotope's tabulated quadrupole moment Q (Stone, IAEA, INDC(NDS)-0833, 2021). A site's number counts its element's sites in the structure's order.", "Spin–orbit coupling is left out, which can move the gradients at and beside Ta. In our tests it moved some heavy elements' by next to nothing, and Bi's in Bi₂Se₃ by over half."], "caution": "Some of these results are doubtful; see the notes after them.", "values": {"sites": {"Ta": {"Vzz_1e21_V_per_m2": 2.53, "asymmetry": 0.0, "isotope": "181Ta", "quadrupole_coupling_size_MHz": 194, "highest_NQR_line_MHz": 41.6}, "V1": {"Vzz_1e21_V_per_m2": -0.27, "asymmetry": 0.0, "Vzz_axis": "along c", "isotope": "51V", "quadrupole_coupling_size_MHz": 0.342, "highest_NQR_line_MHz": 0.073}, "V2": {"Vzz_1e21_V_per_m2": -0.18, "asymmetry": 0.0, "Vzz_axis": "along c", "isotope": "51V", "quadrupole_coupling_size_MHz": 0.228, "highest_NQR_line_MHz": 0.049}, "Mo1": {"Vzz_1e21_V_per_m2": -0.66, "asymmetry": 0.0, "isotope": "95Mo", "quadrupole_coupling_size_MHz": 0.354, "highest_NQR_line_MHz": 0.106}, "Mo2": {"Vzz_1e21_V_per_m2": 1.91, "asymmetry": 0.0, "isotope": "95Mo", "quadrupole_coupling_size_MHz": 1.02, "highest_NQR_line_MHz": 0.305}, "Mo3": {"Vzz_1e21_V_per_m2": -0.85, "asymmetry": 0.0, "isotope": "95Mo", "quadrupole_coupling_size_MHz": 0.451, "highest_NQR_line_MHz": 0.135}}}, "structure": {"cell": {"a": 3.094, "c": 15.442}, "sites": [["Ta", "1a", 0, 0, 0], ["V", "2g", 0, 0, 0.2048], ["V", "2g", 0, 0, 0.4018], ["Mo", "1d", 0.5, 0.5, 0.5], ["Mo", "2h", 0.5, 0.5, 0.1077], ["Mo", "2h", 0.5, 0.5, 0.304]], "relaxed_in": "r²SCAN", "starting_structure": "a calculated one from the Alexandria database"}, "ground_state": {"method": "r²SCAN", "program": "dft", "energy_above_hull_meV_per_atom": 26, "magnetic_order": "none"}, "notes_on_the_results": {"notes": ["At V1, a coarser mesh of k-points changes the gradient by 8%.", "At V2, a coarser mesh of k-points changes the gradient by 15%.", "By Löwdin's projections, V1's d orbitals hold 3.90 electrons, and dxy + dx²−y² − (dxz + dyz)/2 − dz² is −0.02, with z along the axis of Vzz; V2's d orbitals hold 3.91 electrons, and dxy + dx²−y² − (dxz + dyz)/2 − dz² is −0.01, with z along the axis of Vzz. These counts move charge from anions to cations, so they compare only between sites with like neighbours, and to about 0.03 electron. A positive imbalance makes Vzz more positive, but uneven p orbitals, which aren't counted, often outweigh it.", "At Ta, Mo1, Mo2 and Mo3, a coarser mesh of k-points may change the gradient by up to a quarter, or by 0.04 × 10²¹ V/m² where it is small."]}, "run_times": {"this_property": ["r²SCAN single point with electric field gradients, 2 runs (10 atoms): 12 s (1,350 k-points) and 13 s (2,704 k-points) on 16 vCPUs (AMD EPYC).", "r²SCAN single point (10 atoms, 576 k-points): 26 s on 4 vCPUs (AMD EPYC).", "Together these used 8.4 vCPU-minutes."]}}